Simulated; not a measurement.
{"series": "Permittivity and gap: perovskite SrHfO₃ with 1 Zn for Hf in 8 formula units, made neutral, in the lowest arrangement found, stress-free", "what_changes": "what makes it neutral", "about": "These values are gathered from the members' own records, and the series may have further members that aren't given here. A pair of members is compared in the methods that have both. The methods disagree on it if two put it in opposite orders, each by more than any stated margin, and it's otherwise too close to tell if one is within that margin. Signs are counted likewise. A percentage is null where the mean size is within the margin. Agreement between methods doesn't show that they're right.", "quantities": [{"quantity": "1000 over the mean static permittivity", "methods_and_checks": ["DFT in VASP at 0 K, in small ordered cells, from structures that the learned potential PET-MAD proposed. Each functional has its own relaxations. A ferroelectric cell's permittivity is that of one frozen domain. So a dopant or strain that makes it more polar can lower it here, and yet raise it at room temperature, by bringing the Curie point nearer. No such permittivity has a check against measurements. Of the checks against measurements that bear on such cells, r²SCAN+rVV10 passed 2 and missed 1, as the members' records say. It missed the check of changes with doping and alloying. A doped cell is one arrangement in one shape of cell, either of which can decide the sign of a change."], "members": [{"member": "1 O vacancy", "note": "By formal charges, its ions' shifts give a polarisation in µC/cm² of 4.7 in r²SCAN+rVV10, 4.8 in PBEsol and 4.7 in the LDA.", "r²SCAN+rVV10": 40.0, "PBEsol": 37.5, "LDA": 40.5}, {"member": "2 La for Sr", "note": "As the cell repeats, its added La and Zn atoms form endless rows of sites under 4 Å apart. By formal charges, its ions' shifts give a polarisation in µC/cm² of 4.1 in r²SCAN+rVV10, 4.7 in PBEsol and 4.4 in the LDA.", "r²SCAN+rVV10": 36.6, "PBEsol": 33.9, "LDA": 36.2}, {"member": "2 Nb for Hf", "note": "As the cell repeats, its added Zn and Nb atoms form endless sheets of sites under 4 Å apart.", "r²SCAN+rVV10": 26.9, "PBEsol": 24.5, "LDA": 27.7}, {"member": "2 Ta for Hf", "note": "As the cell repeats, its added Zn and Ta atoms form endless sheets of sites under 4 Å apart.", "r²SCAN+rVV10": 31.1, "PBEsol": 28.3, "LDA": 30.9}], "agreement": {"margin": 0.5, "all methods": {"on_each_member's_sign": {"agree": 4, "disagree": 0}, "on_each_pair's_order": {"agree": 6, "disagree": 0}}, "PBEsol against r²SCAN+rVV10": {"on_each_member's_sign": {"agree": 4, "disagree": 0}, "on_each_pair's_order": {"agree": 6, "disagree": 0}, "mean_difference": -2.6, "mean_absolute_difference_as_percent_of_the_mean_size": 7.7, "mean_absolute_difference_in_changes_between_members_as_percent_of_their_mean_size": 3.1}, "LDA against r²SCAN+rVV10": {"on_each_member's_sign": {"agree": 4, "disagree": 0}, "on_each_pair's_order": {"agree": 6, "disagree": 0}, "mean_difference": 0.175, "mean_absolute_difference_as_percent_of_the_mean_size": 1.4, "mean_absolute_difference_in_changes_between_members_as_percent_of_their_mean_size": 9.6}}}, {"quantity": "the permittivity between fields of ±1 MV/cm along the most polarisable axis", "methods_and_checks": ["DFT in VASP at 0 K, in small ordered cells, from structures that the learned potential PET-MAD proposed. Each functional has its own relaxations. For such cells it has no check against measurements. A doped cell is one arrangement in one shape of cell, either of which can decide the sign of a change."], "members": [{"member": "1 O vacancy", "r²SCAN+rVV10": 26.3, "PBEsol": 28.7, "LDA": 26.4}, {"member": "2 La for Sr", "note": "As the cell repeats, its added La and Zn atoms form endless rows of sites under 4 Å apart.", "r²SCAN+rVV10": 27.4, "PBEsol": 30.1, "LDA": 28.3}, {"member": "2 Nb for Hf", "note": "As the cell repeats, its added Zn and Nb atoms form endless sheets of sites under 4 Å apart.", "r²SCAN+rVV10": 37.4, "PBEsol": 41.5, "LDA": 37.2}, {"member": "2 Ta for Hf", "note": "As the cell repeats, its added Zn and Ta atoms form endless sheets of sites under 4 Å apart.", "r²SCAN+rVV10": 32.9, "PBEsol": 36.4, "LDA": 33.7}], "agreement": {"margin": 1.1, "all methods": {"on_each_member's_sign": {"agree": 4, "disagree": 0}, "on_each_pair's_order": {"agree": 5, "disagree": 0, "too_close_to_tell": 1}}, "PBEsol against r²SCAN+rVV10": {"on_each_member's_sign": {"agree": 4, "disagree": 0}, "on_each_pair's_order": {"agree": 5, "disagree": 0, "too_close_to_tell": 1}, "mean_difference": 3.18, "mean_absolute_difference_as_percent_of_the_mean_size": 10.2, "mean_absolute_difference_in_changes_between_members_as_percent_of_their_mean_size": 15.2}, "LDA against r²SCAN+rVV10": {"on_each_member's_sign": {"agree": 4, "disagree": 0}, "on_each_pair's_order": {"agree": 5, "disagree": 0, "too_close_to_tell": 1}, "mean_difference": 0.4, "mean_absolute_difference_as_percent_of_the_mean_size": 1.6, "mean_absolute_difference_in_changes_between_members_as_percent_of_their_mean_size": 10.3}}}, {"quantity": "the gap, in eV", "methods_and_checks": ["DFT in VASP at 0 K, in small ordered cells, from structures that the learned potential PET-MAD proposed. Each functional has its own relaxations, but for the hybrids and any G₀W₀, which are on the r²SCAN+rVV10 structures. Of the checks against measurements that bear on such cells, HSE06 passed 1 and missed none, as the members' records say. A doped cell is one arrangement in one shape of cell, either of which can decide the sign of a change."], "members": [{"member": "1 O vacancy", "r²SCAN+rVV10": 2.62, "PBEsol": 2.31, "LDA": 2.28, "HSE06": 3.77, "dielectric-dependent hybrid": 4.3}, {"member": "2 La for Sr", "note": "As the cell repeats, its added La and Zn atoms form endless rows of sites under 4 Å apart.", "r²SCAN+rVV10": 3.85, "PBEsol": 3.36, "LDA": 3.23, "HSE06": 5.13, "dielectric-dependent hybrid": 5.58}, {"member": "2 Nb for Hf", "note": "As the cell repeats, its added Zn and Nb atoms form endless sheets of sites under 4 Å apart.", "r²SCAN+rVV10": 2.71, "PBEsol": 2.34, "LDA": 2.25, "HSE06": 3.93, "dielectric-dependent hybrid": 4.35}, {"member": "2 Ta for Hf", "note": "As the cell repeats, its added Zn and Ta atoms form endless sheets of sites under 4 Å apart.", "r²SCAN+rVV10": 3.18, "PBEsol": 2.74, "LDA": 2.61, "HSE06": 4.4, "dielectric-dependent hybrid": 4.87}], "agreement": {"margin": 0.02, "all methods": {"on_each_member's_sign": {"agree": 4, "disagree": 0}, "on_each_pair's_order": {"agree": 5, "disagree": 1}}, "PBEsol against r²SCAN+rVV10": {"on_each_member's_sign": {"agree": 4, "disagree": 0}, "on_each_pair's_order": {"agree": 6, "disagree": 0}, "mean_difference": -0.403, "mean_absolute_difference_as_percent_of_the_mean_size": 13.0, "mean_absolute_difference_in_changes_between_members_as_percent_of_their_mean_size": 14.7}, "LDA against r²SCAN+rVV10": {"on_each_member's_sign": {"agree": 4, "disagree": 0}, "on_each_pair's_order": {"agree": 5, "disagree": 1}, "mean_difference": -0.498, "mean_absolute_difference_as_percent_of_the_mean_size": 16.1, "mean_absolute_difference_in_changes_between_members_as_percent_of_their_mean_size": 22.8}, "HSE06 against r²SCAN+rVV10": {"on_each_member's_sign": {"agree": 4, "disagree": 0}, "on_each_pair's_order": {"agree": 6, "disagree": 0}, "mean_difference": 1.22, "mean_absolute_difference_as_percent_of_the_mean_size": 39.4, "mean_absolute_difference_in_changes_between_members_as_percent_of_their_mean_size": 9.4}, "dielectric-dependent hybrid against r²SCAN+rVV10": {"on_each_member's_sign": {"agree": 4, "disagree": 0}, "on_each_pair's_order": {"agree": 6, "disagree": 0}, "mean_difference": 1.68, "mean_absolute_difference_as_percent_of_the_mean_size": 54.5, "mean_absolute_difference_in_changes_between_members_as_percent_of_their_mean_size": 6.7}}}]}